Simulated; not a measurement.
{"formula": "Mg4In15Sn", "space_group": "P4/mmm", "property": "barrier to an atom's migration", "of": {"atom": "In", "mechanism": "vacancy", "path": "the easiest"}, "method": {"name": "a search for hops in the learned potential PET-MAD, which gave no path to be calculated in r²SCAN", "program": "UPET 0.3.1 and ASE 3.30", "known_error": "For vacancies in eight pure metals in our tests, plain r²SCAN missed measured barriers by 0.12 eV on average."}, "notes": ["Within one search, any second potential only recalculates the energies, with no atom moved, and its figures aren't given here.", "The values leave out spin–orbit coupling."], "values": {"barrier_eV": null}, "structure": {"cell": {"a": 4.593, "c": 23.488}, "sites": [["Mg", "2g", 0, 0, 0.2059], ["Mg", "2g", 0, 0, 0.4019], ["In", "1c", 0.5, 0.5, 0], ["In", "2e", 0, 0.5, 0.5], ["In", "2h", 0.5, 0.5, 0.2053], ["In", "2h", 0.5, 0.5, 0.4018], ["In", "4i", 0, 0.5, 0.1065], ["In", "4i", 0, 0.5, 0.3038], ["Sn", "1a", 0, 0, 0]], "relaxed_in": "r²SCAN", "starting_structure": "a calculated one from the Alexandria database"}, "ground_state": {"method": "r²SCAN", "program": "dft", "energy_above_hull_meV_per_atom": 33, "magnetic_order": "none"}, "notes_on_the_results": {"notes": ["No barrier is given, since the perfect crystal is unstable in the learned potential PET-MAD: relaxed from small random shifts, its atoms end up to 1.0 Å from their sites, and its energy falls by 2 meV per atom, which is too far for the search to follow hops between those sites. That rests on structures that the potential relaxed and DFT didn't."]}, "run_times": {"this_property": ["The learned potential PET-MAD, relaxations and nudged elastic bands for a vacancy's hops, unfinished (79 atoms): 28 s on 16 vCPUs (AMD EPYC)."]}}